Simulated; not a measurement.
{"formula": "AgCr2S4", "space_group": "Fd-3m", "property": "surface energy and work function", "of": {"face": "(1 1 0)", "terminations": ["AgCrS2, with S at 1.59 Å beneath it as cut", "S, with Cr at 0.20 Å beneath it as cut"]}, "method": {"name": "r²SCAN on a slab", "program": "dft", "known_error": "In our r²SCAN tests on four faces of Fe and Ni, work functions were 0.25 to 1.0 eV too low, and Fe's mean surface energy matched measurement; other magnets' are untested."}, "notes": ["The slab was started in the crystal's magnetic order, and no other was tried at the face.", "The surface stress is rough: in our test on one face of a metal, it went from 0.8 to 1.9 N/m with the mesh and the thickness.", "The moments are sizes, for each element's outermost atoms, however deep those lie. Each is within a sphere whose radius is about 0.4 of its atom's shortest bond, so a change in that bond at the face changes the value by that alone.", "The cut breaks 11.0 Cr–S (2.40 Å) and 2.7 Ag–S (2.44 Å) bonds per nm², for the two new faces together.", "The slab's two sides differ, so its energy and stress are their means, and any pair of numbers is in the order of the terminations.", "The slab is bare and stoichiometric. A learned potential (PET-OMat) chose its cut and starting positions, from which r²SCAN relaxed it, with its middle held. A reconstruction may have been missed, and no other thickness was tried.", "The remaining notes are on the crystal's structure and ground state.", "Without a U, r²SCAN can turn an insulating sulfide or selenide with moments into a metal, as r²SCAN did GaV₄S₈ in our tests, though most such metals had no gap in HSE06 either.", "r²SCAN can give a metal moments that are too large, or that the real one lacks, and can choose the wrong order."], "caution": "The crystal's structure or ground state is in some doubt; see the notes after the results.", "structure": {"origin_choice": 2, "cell": {"a": 10.142}, "sites": [["Ag", "8a", 0.125, 0.125, 0.125], ["Cr", "16d", 0.5, 0.5, 0.5], ["S", "32e", 0.2641, 0.2641, 0.2641]], "relaxed_in": "r²SCAN", "starting_structure": "a calculated one from the Materials Project", "slab": {"atoms": 42, "thickness_A": 10.8, "surface_cell": {"a": 7.17, "b": 10.14, "gamma": 90.0}}}, "values": {"mean_surface_energy_J_per_m2": 0.78, "work_function_eV": [5.7, 6.1], "mean_tensile_surface_stress_averaged_over_directions_N_per_m": 0.7, "outer_atoms_move_out_from_slab_middle_A": [{"Ag": -0.46, "Cr": -0.38, "S": 0.16}, {"S": 0.47}], "moment_within_spheres_of_topmost_atoms_μB": [{"Cr": 2.51}, {"Cr": 1.74}], "their_moment_within_spheres_in_the_crystal_μB": [{"Cr": 2.72}, {"Cr": 2.72}]}, "ground_state": {"method": "r²SCAN", "program": "dft", "energy_above_hull_meV_per_atom": 5, "magnetic_order": "ferromagnetic"}, "notes_on_the_results": {"notes": ["The remaining notes are on the crystal's structure and ground state.", "Learned potentials relaxed some other structures of this formula and put them higher, and DFT didn't calculate them, so one may still be lower."]}, "run_times": {"this_property": ["The learned potential PET-OMat, first guess at the structure, which DFT may not use (14 atoms): 8 s on 4 vCPUs (AMD EPYC).", "The learned potential PET-OMat, screening and relaxations of candidate slabs, 3 runs (at most 96 atoms): from 93 s (1 face) to 7.0 min (7 faces) on 16 vCPUs (AMD EPYC), summing to 11 min.", "r²SCAN relaxation in a fixed cell, 6 runs (spin-polarised, cell with vacuum): from 46 s (28 atoms, 36 k-points, 5 steps) to 6.9 min (84 atoms, 18 k-points, 9 steps) on 16 vCPUs (AMD EPYC), summing to 20 min.", "r²SCAN single point, 11 runs (spin-polarised): from 34 s (28 atoms, 64 k-points, cell with vacuum) to 6.6 min (84 atoms, 32 k-points, cell with vacuum) on 16 vCPUs (AMD EPYC), summing to 26 min.", "Together these used 15 vCPU-hours.", "These runs were for 6 cuts of its faces together."]}}